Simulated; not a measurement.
{"formula": "SrAl3Ge3", "space_group": "R-3", "property": "plasma frequency and Fermi velocity", "method": {"name": "r²SCAN", "program": "The DFT code and BoltzTraP2 26.3.1", "known_error": "In our tests on 28 metals, its plasma frequencies missed the measured ones by 13% in the median and were mostly too high, most of all in the magnets Fe and FeSn, at 1.7 and 2.6 times the measured."}, "notes": ["BoltzTraP2 interpolated the bands from 114 irreducible k-points. The sums over the Fermi surface are at 300 K, without spin–orbit coupling. The plasma frequency is Drude's, unscreened. All electrons are taken to have one mean free path λ, which isn't calculated. Correlations that make electrons heavier are left out."], "values": {"plasma_frequency_eV": 2.79, "rms_fermi_velocity_1e5_m_per_s": 4.8, "resistivity_times_mean_free_path_1e-16_ohm_m2": 34.5, "lowest_plasma_frequency_eV": 2.03, "highest_plasma_frequency_eV": 3.1, "resistivity_times_mean_free_path_along_best_axis_1e-16_ohm_m2": 27.8, "resistivity_times_mean_free_path_along_worst_axis_1e-16_ohm_m2": 67.6}, "structure": {"cell": {"a": 7.154, "c": 23.106}, "sites": [["Sr", "6c", 0, 0, 0.1661], ["Al", "18f", 0.0007, 0.3358, 0.6294], ["Ge", "18f", 0.0014, 0.3286, 0.4094]], "relaxed_in": "r²SCAN", "starting_structure": "a calculated one from the Alexandria database"}, "ground_state": {"method": "r²SCAN", "program": "dft", "energy_above_hull_meV_per_atom": 81, "magnetic_order": "none"}, "notes_on_the_results": {"notes": ["The plasma frequency is 3.10 eV in the ab plane and 2.03 along c, with a root mean square of 2.79. On their own k-mesh, these sums have 0.32 states per eV and atom at the Fermi level.", "The resistivity times λ is 27.8 × 10⁻¹⁶ Ω m² in the ab plane and 67.6 along c, with a harmonic mean of 34.5."]}, "run_times": {"this_property": ["r²SCAN single point with band energies, 3 runs (14 atoms, 196 k-points): from 6 s (bands at 43 k-points) to 19 s (bands at 320 k-points) on 16 vCPUs, summing to 41 s.", "BoltzTraP2, band interpolation and Boltzmann transport, 2 runs (14 atoms, 4 bands): 4 s (43 irreducible k-points) and 4 s (114 irreducible k-points) on 4 vCPUs (AMD EPYC).", "Together these used 11 vCPU-minutes."]}}